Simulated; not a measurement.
{"formula": "Y4RuIn3", "space_group": "P4/mmm", "property": "electric field gradients and quadrupole couplings", "method": {"name": "r²SCAN", "program": "dft", "known_error": "In our tests on 74 crystals, none a known magnet or with a U, 83 quadrupole couplings lay typically 10% from the measured ones, but small ones can be far off, and in four salts with nearly degenerate d orbitals Fe's Mössbauer splittings were mostly 1.6 to 3 times too large."}, "notes": ["The gradients are for atoms at rest. Vzz is the tensor's principal value of largest size. A coupling is the size of eQVzz/h, for the isotope's tabulated quadrupole moment Q (Stone, IAEA, INDC(NDS)-0833, 2021). A site's number counts its element's sites in the structure's order.", "Spin–orbit coupling is left out, which can move the gradients at and beside In. In our tests it moved some heavy elements' by next to nothing, and Bi's in Bi₂Se₃ by over half.", "The gradients are those of the magnetic state, whose order, uneven filling of the orbitals or slight distortion can give a site a gradient or an asymmetry that the structure's symmetry forbids. Where it makes a site's atoms differ, the largest is given. An NQR line leaves out the hyperfine field of that order, which would split it."], "caution": "Some of these results are doubtful; see the notes after them.", "values": {"sites": {"Y1": {"Vzz_1e21_V_per_m2": 2.71, "asymmetry": 0.0}, "Y2": {"Vzz_1e21_V_per_m2": 0.59, "asymmetry": 0.0}, "Ru": {"Vzz_1e21_V_per_m2": 3.69, "asymmetry": 0.0, "isotope": "101Ru", "quadrupole_coupling_size_MHz": 41.1, "highest_NQR_line_MHz": 12.3}, "In1": {"Vzz_1e21_V_per_m2": -7.89, "asymmetry": 0.0, "Vzz_axis": "along c", "isotope": "115In", "quadrupole_coupling_size_MHz": 147, "highest_NQR_line_MHz": 24.5}, "In2": {"Vzz_1e21_V_per_m2": -4.85, "asymmetry": 0.0, "Vzz_axis": "along c", "isotope": "115In", "quadrupole_coupling_size_MHz": 90.5, "highest_NQR_line_MHz": 15.1}}}, "structure": {"cell": {"a": 3.54, "c": 15.78}, "sites": [["Y", "2g", 0, 0, 0.1019], ["Y", "2g", 0, 0, 0.3668], ["Ru", "1c", 0.5, 0.5, 0], ["In", "1d", 0.5, 0.5, 0.5], ["In", "2h", 0.5, 0.5, 0.2361]], "relaxed_in": "r²SCAN", "starting_structure": "a calculated one from the Alexandria database"}, "ground_state": {"method": "r²SCAN", "program": "dft", "energy_above_hull_meV_per_atom": 15, "magnetic_order": "antiferromagnetic"}, "notes_on_the_results": {"notes": ["By Löwdin's projections, In1's p orbital along the axis of Vzz holds 0.87 electrons, and the two across it 0.75 each on average; In2's p orbital along the axis of Vzz holds 0.86 electrons, and the two across it 0.76 each on average. These counts move charge from anions to cations, so they compare only between sites with like neighbours, and to about 0.03 electron. In our tests an imbalance of under 0.2 electron followed the gradient poorly.", "At Y1, Y2 and Ru, a coarser mesh of k-points may change the gradient by up to a quarter, or by 0.04 × 10²¹ V/m² where it is small.", "The remaining notes are on the crystal's structure and ground state.", "Each spin is spread over several atoms or lies between them. The spin density's absolute value adds up to 0.62 μB per formula unit, and the moments within atomic spheres, without their signs, to 0.31. The state that counts as parallel spins has a net moment of 0.40 μB per formula unit, though part of that state's own spin density is opposed, so that its absolute value adds up to 0.54. DFT often gives a metal weak moments that the real one lacks, so this one's may not be real."]}, "run_times": {"this_property": ["r²SCAN single point with electric field gradients, 2 runs (8 atoms, spin-polarised): 3.8 min (972 k-points) and 6.5 min (2,048 k-points) on 4 vCPUs (Intel Xeon).", "r²SCAN single point (8 atoms, 484 k-points, spin-polarised): 2.3 min on 4 vCPUs (Intel Xeon).", "Together these used 50 vCPU-minutes."]}}